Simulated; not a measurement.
{"formula": "Ca4Pd3Ag", "space_group": "P4/mmm", "property": "orbital make-up of the electronic states", "method": {"name": "r²SCAN, with Löwdin's projections of the states", "program": "our DFT code", "known_error": "In our tests on 61 crystals, our DFT code and VASP agreed within 0.05 eV on a centre and 1 point on a share nine times in ten, but another choice of orbitals often changes a share by 10 to 60% of itself, and typically moves a centre by 0.1 eV, or by 0.3 for an early metal's d and 0.7 for a metal's p."}, "notes": ["Our DFT code projects the states on free atoms' orbitals, made orthogonal by Löwdin's method, and our own script averages over energy, so counts and shares are approximate.", "A shell's centre is the mean energy of the middle 80% of its filled states, over all its element's atoms, and its marks are the means around their 10% and 90% points. Its count includes its share of the bonds, so a formally empty shell has one too.", "Energies are from the Fermi level, and states are counted down to −12 eV. A shell may have gaps between its marks, so its centre is a mean and needn't be a level. Weight in a distant band can pull a mark far out, and the centre too.", "Densities of states are of both spins, and are converged to about 5%, except beside narrow peaks and in dips. Those at the Fermi level are averaged over about 0.1 eV, so beside a steep edge they take in its tail.", "The empty d shell of Ca is projected on for the shares, and not for the counts.", "The d shell of Ca is wide enough to take in part of the neighbours' states, so its weight at the Fermi level can be too high."], "caution": "Some of these results are doubtful; see the notes after them.", "values": {"filled_shells": {"Pd 4d": {"electrons_per_atom": 9.7, "centre_eV": -2.71, "lower_mark_eV": -3.3, "upper_mark_eV": -2.1}, "Ag 4d": {"electrons_per_atom": 9.9, "centre_eV": -5.21, "lower_mark_eV": -5.3, "upper_mark_eV": -5.1}}, "states_at_the_fermi_level_per_eV_per_atom": 0.28, "mean_states_per_eV_per_atom_in_ranges_from_the_fermi_level": {"−1.5 to 0 eV": 0.36, "−0.3 to 0 eV": 0.3, "0 to 0.3 eV": 0.32, "0 to 1.5 eV": 0.53}, "shares_at_the_fermi_level_percent": {"Ca 3d": 41, "Pd 4d": 11, "Ag 4d": 1, "the rest": 47}, "states_at_the_fermi_level_per_eV_per_atom_of_its_element": {"Ca 3d": 0.23, "Pd 4d": 0.085, "Ag 4d": 0.018}}, "structure": {"cell": {"a": 5.017, "c": 7.104}, "sites": [["Ca", "4i", 0, 0.5, 0.2414], ["Pd", "1a", 0, 0, 0], ["Pd", "1b", 0, 0, 0.5], ["Pd", "1c", 0.5, 0.5, 0], ["Ag", "1d", 0.5, 0.5, 0.5]], "relaxed_in": "r²SCAN", "starting_structure": "a calculated one from the Alexandria database"}, "ground_state": {"method": "r²SCAN", "program": "our DFT code", "energy_above_hull_meV_per_atom": 24, "magnetic_order": "none"}, "notes_on_the_results": {"notes": ["Within 1.5 eV of the Fermi level the density of states, per eV and atom and averaged over about 0.1 eV, is highest (0.63) at +0.95 eV. Within 1.5 eV of the Fermi level it is lowest (0.28) at −0.05 eV.", "The rest of the states lies in shells that aren't named, such as most elements' outer s, or in no orbital, as between the atoms. At the Fermi level it is so large that the named shells are a poor description. Most metals' empty p shells aren't projected on, so their neighbours' counts and shares take in part of that weight."]}, "run_times": {"this_property": ["Our DFT code, r²SCAN single point with density of states, 2 runs (8 atoms, 245 k-points, 1,690-point k-mesh for the density of states): 13 to 14 s each on 16 vCPUs (AMD EPYC).", "Of these, the runs added for the analysis of the shells (methods run: r²SCAN) used 3.7 vCPU-minutes.", "Of these, the runs added for the analysis of the Fermi level (methods run: r²SCAN) used 3.5 vCPU-minutes.", "A calculation may also rest on runs that weren't added for it."]}}